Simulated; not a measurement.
{"property": "capture of carriers at a defect's level", "host": "4H-SiC", "formula": "SiC", "space_group": "P6_3mc", "defect": "O on a site of C next to Si on a site of C", "symbol": "O_C–Si_C", "level": "(+1/0)", "lies_on": "the hexagonal site of C and the quasi-cubic site of C", "method": "Every value is calculated by DFT, and not measured, in our plane-wave PAW DFT code. Each is under its method's name: the screened hybrid HSE06; DD-r²SCAN, which is r²SCAN with a share of 1/ε∞ = 0.151 of unscreened exact exchange; the middle-range hybrid HISS; or plain r²SCAN, whose gap is too narrow. The cell has 160 sites, on r²SCAN's lattice, with a shifted 2×2×2 k-mesh and smooth cutoffs centred on 510 eV (HSE06 and HISS) and 540 eV (DD-r²SCAN and r²SCAN). Each charge's start came from a search of many sites, shapes and spins in r²SCAN and HSE06, on an earlier build. HSE06 relaxed those starts. To find two states that a downhill path joins, one charge's structure is then given the other charge and relaxed. Each method relaxed both states at those spins, and followed each along the line through the minima, with closed shells kept unpolarised. Lower electronic states were searched for at both minima's structures, and not at the other points. The points take a looser SCF tolerance than the default, which moved a test's energy by under 0.2 meV. Where the carrier leaves its orbital on the defect, the difference of the two curves is extended as a straight line. Levels have Kumagai and Oba's correction (Phys. Rev. B 89, 195205), and count from that method's own band edges. The ions beyond the cell are added, as a second vibration that a point charge displaces, to the relaxation energies, Huang–Rhys factors, light, barriers and cross-sections. Cross-sections follow Alkauskas, Yan and Van de Walle (Phys. Rev. B 90, 075202), on each method's anharmonic curves. All take HSE06's electron–phonon coupling with the bands within 26 meV of the edge, uncorrected for the cell's charge, and a point charge's Sommerfeld factor at HSE06's harmonic mean mass. That analysis is by our own code. There is no spin–orbit coupling, dispersion term, vibrational entropy or narrowing of the gap by vibrations.", "lab_check": {"result": "This kind missed most of the marks that were set before it was compared with measurements. Only its levels passed. The figures are HSE06's, mostly for Si, Ge and GaN, and no gate oxide or silicon nitride was checked.", "levels": "Passed in HSE06 and DD-r²SCAN, and missed in the other two. 55 of 57 were found, and missed by 0.13 eV on average (10% of the gap), and by up to 0.67. DD-r²SCAN's missed by 0.13, HISS's by 0.18 and r²SCAN's by 0.28. Differences within a host missed by 0.14 eV, which is 90% of their mean size, though those over 0.2 eV had the right sign in 93% of pairs. The only three in oxides (Ga₂O₃ and ZnO) were all about 0.4 eV too shallow (34 to 71% of their depth). HSE06's gaps of GaN and AlN are 8% too narrow, and the other hybrids' 5 to 16% too wide. Oxides' gaps may be further off.", "relaxation_energies": "Missed. 20 were too large by 0.17 eV on average (53% of the measured mean), as an offset and not a factor, and the other hybrids' were larger still. In GaN about 0.07 eV of that comes from how the measured ones are defined. Changes within a host were good to 28%, and those over 0.1 eV had the right sign in 96% of pairs. Ten phonon energies were 37% too low, largely as they leave out the ions beyond the cell.", "light": "Missed. All 16 energies were too low, by 0.45 eV on average (17%; DD-r²SCAN's missed by 12% and HISS's by 11%) and by up to 1.3 in ZnO, though changes over 0.2 eV within a host all had the right sign. Ten widths in GaN were within 11% on average, but their order was unreliable.", "cross_sections": "Missed badly. 30 of 44 got a value. The 16 that release under three times their relaxation energy were off by a median factor of 10, and by up to 10⁵. The other 14 were off by a median factor of about 6,000, and by up to 10¹⁰ or more, nearly all too low, as were all 7 at attractive centres.", "barriers": "Missed. The cross-sections' own had a value for only 11, which missed by 0.02 eV on average, or as much as their size. Of the 16 classical barriers on the curves, 8 were under 0.1 eV, and the rest were 0.12 to 2.3 eV. So a high barrier or a small cross-section here doesn't show that the real capture is slow."}, "known_error": "A random sample, of 69 levels of 25 defects, was repeated in HSE06 in a cell about twice as large, at one k-point. In gaps over 2 eV the levels moved by 0.3% of the gap on average, the relaxation energies by 1.5% of their mean and the barriers by 5% of theirs. In narrower gaps those were 1.3%, 7% and 27%, the last mostly in a few cases. Cross-sections typically moved under twofold, but at worst by over 10⁵ (in Ge). By the later, fuller set of those repeats, about one in nine distances between the minima, and one in seven Huang–Rhys factors, moved by 10% or more. Searching 26 crossings in all coordinates changed their barriers by about 20% of their mean, and lowered 5 by over 0.1 eV. In a small cell, VASP's HSE06 repeated 172 sums of the two relaxation energies to 0.3% of their mean in the wider gaps, and to 0.5% in the narrower. In one more it ended in another electronic state, and was 55% higher. A barrier that rests on an extended curve is rough. Searching 61 defects again, with three times the random moves, found a lower state at 7 of their 183 stable charges (4%).", "definitions": "Q is the mass-weighted distance along the straight line from the higher charge's minimum (x = 0) to the lower's (x = 1). A charge's relaxation energy is its energy at the other's structure above its own minimum. Its phonon energy is from the cell's curvature along Q about that minimum, and its Huang–Rhys factor counts the phonons in its relaxation. A barrier on the curves is the least classical energy at which the two states meet, with the carrier at its band's edge. Tunnelling or a crossing off the line can make a real activation energy far lower, and a repulsive centre's field adds to it. Marcus's is (released − λ)²/4λ, for the mean relaxation energy λ, where the two are within twofold. A capture is inverted if it releases more than the final charge's relaxation energy. Light's energies are vertical ones, between the level and that band's edge. They're given where they lie in the gap and both charges keep the carrier on the defect, and don't show that it glows. A width is at half height, for a Gaussian. It takes one vibration along the line for all those in the cell, and so is narrower than they would give wherever soft and stiff ones both take part. A cross-section is for direct capture by many phonons alone, into one final structure, and is the coefficient over √(3kT/m), with the density-of-states mass. It leaves out capture through excited or hydrogen-like states, other vibrations, Auger capture and light, so a real one can be far larger. The carrier is taken to be in its band, though many oxides trap holes by themselves. A host's atom between the sites, with an empty site beside it, has sometimes just swung aside by about 1 Å, with its bonds whole. A small v is a vacancy.", "notes_with_values_in_HSE06_unless_they_name_another_method": ["Some of these results are doubtful; see the notes after them."], "band_gap_eV": {"HSE06": 3.14, "DD-r²SCAN": 3.5, "HISS": 3.68, "r²SCAN": 2.61}, "level_above_valence_band_eV": {"HSE06": 2.39, "DD-r²SCAN": 2.63, "HISS": 2.83, "r²SCAN": 2.05}, "distance_between_the_minima_u½Å": {"HSE06": 1.44, "DD-r²SCAN": 1.41, "HISS": 1.4, "r²SCAN": 1.36}, "longest_move_of_an_atom_Å": {"HSE06": 0.24, "DD-r²SCAN": 0.23, "HISS": 0.23, "r²SCAN": 0.23}, "part_of_each_relaxation_energy_from_ions_beyond_the_cell_eV": 0.09, "states": [{"charge": 1, "net_spin_μB": 1, "structure_in_HSE06": "One O lies 0.56 Å from a 4-fold site of C, with 3 Si at 1.78 to 1.81 Å. One Si lies on a 4-fold site of C, with 4 Si at 2.15 to 2.20 Å. Those two atoms are 3.28 Å apart.", "relaxation_energy_eV": {"HSE06": 0.57, "DD-r²SCAN": 0.59, "HISS": 0.63, "r²SCAN": 0.51}, "phonon_energy_meV": {"HSE06": 42, "DD-r²SCAN": 44, "HISS": 46, "r²SCAN": 42}, "Huang_Rhys_factor": {"HSE06": 12.0, "DD-r²SCAN": 12.0, "HISS": 13.0, "r²SCAN": 11.0}}, {"charge": 0, "net_spin_μB": 0, "structure_in_HSE06": "One O lies 0.79 Å from a 4-fold site of C, with 3 Si at 1.72 to 1.80 Å. One Si lies on a 4-fold site of C, with 4 Si at 2.15 to 2.20 Å. Those two atoms are 3.32 Å apart.", "relaxation_energy_eV": {"HSE06": 0.37, "DD-r²SCAN": 0.39, "HISS": 0.43, "r²SCAN": 0.32}, "phonon_energy_meV": {"HSE06": 38, "DD-r²SCAN": 40, "HISS": 43, "r²SCAN": 36}, "Huang_Rhys_factor": {"HSE06": 8.0, "DD-r²SCAN": 8.2, "HISS": 8.8, "r²SCAN": 7.0}}], "electron_capture": {"reaction": "O_C–Si_C(+1) + e⁻ → O_C–Si_C(0)", "centre": "attractive", "energy_released_eV": {"HSE06": 0.75, "DD-r²SCAN": 0.88, "HISS": 0.85, "r²SCAN": 0.56}, "barrier_on_the_curves_eV": {"DD-r²SCAN": "not found, as the level stops moving", "r²SCAN": 0.09}, "Marcus's_barrier_eV": {"HSE06": 0.04, "DD-r²SCAN": 0.08, "HISS": 0.05, "r²SCAN": 0.01}, "emitted_light_eV": {"HSE06": 0.38, "DD-r²SCAN": 0.49, "HISS": 0.42, "r²SCAN": 0.24}, "its_width_at_0_K_eV": {"HSE06": 0.3, "DD-r²SCAN": 0.31, "HISS": 0.32}, "absorbed_light_that_frees_the_carrier_eV": {"HSE06": 1.32, "DD-r²SCAN": 1.47, "HISS": 1.48, "r²SCAN": 1.07}, "doubts_on_the_cross_section": "With the coupling at O_C–Si_C(+1) instead, HSE06 gives 3.9e-16 cm². An attractive centre often captures much faster through its hydrogen-like states.", "direct_multiphonon_cross_section_at_300_K_cm²": {"HSE06": 6.2e-15, "HISS": 4.6e-15, "r²SCAN": 2.4e-14}, "its_range_among_the_hybrids_in_decades": 0.1, "in_HSE06": {"coupling_eV_per_u½Å": 0.047, "coupling_taken_at": "O_C–Si_C(0)", "Sommerfeld_factor_at_300_K": 9.5, "coefficient_at_300_K_cm³_per_s": 1.2e-07, "cross_section_cm²": {"150 K": 1e-14, "450 K": 5.3e-15}, "its_activation_energy_near_300_K_eV": -0.01}}, "hole_capture": {"reaction": "O_C–Si_C(0) + h⁺ → O_C–Si_C(+1)", "centre": "neutral", "energy_released_eV": {"HSE06": 2.39, "DD-r²SCAN": 2.63, "HISS": 2.83, "r²SCAN": 2.05}, "barrier_rests_on_an_extended_curve_in": "HSE06 and r²SCAN", "Marcus's_barrier_eV": {"HSE06": 1.98, "DD-r²SCAN": 2.33, "HISS": 2.49, "r²SCAN": 1.61}, "emitted_light_eV": {"HSE06": 1.82, "DD-r²SCAN": 2.03, "HISS": 2.2, "r²SCAN": 1.54}, "its_width_at_0_K_eV": {"HSE06": 0.45, "DD-r²SCAN": 0.47, "HISS": 0.48, "r²SCAN": 0.44}, "absorbed_light_that_frees_the_carrier_eV": {"HSE06": 2.76, "DD-r²SCAN": 3.01, "HISS": 3.26, "r²SCAN": 2.37}, "doubts_on_the_cross_section": "In HSE06 the capture releases over three times its relaxation energy, where one vibration gives far too little, and other routes usually take over.", "direct_multiphonon_cross_section_at_300_K_cm²": {"HSE06": 1.4e-23, "DD-r²SCAN": "under 1e-24", "HISS": "under 1e-24", "r²SCAN": 1.4e-21}, "in_HSE06": {"coupling_eV_per_u½Å": 0.024, "coupling_taken_at": "O_C–Si_C(+1)", "Sommerfeld_factor_at_300_K": 1.0, "coefficient_at_300_K_cm³_per_s": 1.2e-16, "cross_section_cm²": {"150 K": 1.6e-24, "450 K": 1.5e-22}, "its_activation_energy_near_300_K_eV": 0.13}}, "agreement_between_methods": {"the_level_lies": {"in the gap's upper half": "HSE06, DD-r²SCAN, HISS and r²SCAN"}, "the_lower_barrier_on_the_curves_is": {"the electron's": "HSE06, HISS and r²SCAN"}, "the_electron's_capture_is": {"inverted": "HSE06, DD-r²SCAN, HISS and r²SCAN"}, "the_hole's_capture_is": {"inverted": "HSE06, DD-r²SCAN, HISS and r²SCAN"}, "range_of_λ_among_the_hybrids_as_percent_of_its_mean": 13}, "atoms_in_HSE06": {"orbital_that_takes_the_carrier": "By Löwdin's projections at x = 0.5 and one k-point, which can make like atoms differ, it has 51% on Si8 (mostly p) and 6% on O1 (mostly p), and 8% on the half of the atoms that is furthest from the defect.", "bonds_and_near_distances_that_change_most_Å_from_+1_to_0": ["Si8–C2 1.872 → 1.932", "C3–Si8 1.872 → 1.932", "Si2–O1 1.782 → 1.722", "Si8–C4 1.873 → 1.912", "Si9–C4 1.885 → 1.846", "Si3–C1 1.844 → 1.870"], "columns": "atom | place at x = 0, in Å from the defect's middle | move to x = 1, in Å | moments at x = 0 and 1, in μB", "nearest_atoms": ["O1 | 1.00 0.57 1.17 | 0.18 0.10 -0.12 | 0.08 0.00", "Si1 | -1.00 -0.57 -1.17 | 0.01 0.01 0.02 | 0.02 0.00", "Si2 | 0.80 0.46 -0.60 | 0.02 0.01 -0.03 | 0.03 0.00", "Si3 | 0.59 2.18 1.90 | -0.02 -0.04 -0.02 | 0.02 0.00", "Si4 | 2.19 -0.58 1.90 | -0.04 0.00 -0.02 | 0.02 0.00", "Si5 | -1.03 -2.63 -0.54 | 0.00 0.01 0.02 | 0.01 0.00", "Si6 | -2.79 0.42 -0.54 | 0.00 0.00 0.02 | 0.01 0.00", "Si7 | -1.00 -0.58 -3.37 | 0.00 0.00 0.02 | 0.01 0.00", "C1 | 2.10 3.02 1.26 | -0.01 0.02 0.01 | 0.00 0.00", "Si8 | -1.24 -0.72 1.94 | 0.14 0.08 -0.01 | 0.41 0.00", "C2 | -1.06 -2.48 1.33 | -0.01 0.00 0.01 | 0.04 0.00", "C3 | -2.68 0.32 1.33 | 0.00 -0.01 0.01 | 0.04 0.00", "C4 | -1.05 -0.61 3.80 | -0.03 -0.01 0.04 | 0.04 0.00", "Si9 | -2.59 -1.50 4.43 | 0.00 0.00 0.00 | 0.03 0.00"]}, "curves_in_HSE06": {"columns": "x | Q in u½Å | the cell's energy in eV above its own minimum, of O_C–Si_C(+1) | of O_C–Si_C(0). Brackets mark a point that the curve leaves out, as one charge's electrons are changing their state there or before it, and a dash one that wasn't obtained.", "points": ["-2.68 | -3.86 | 2.635 | –", "-2.03 | -2.93 | 1.458 | (2.031)", "-1.26 | -1.81 | 0.562 | (1.110)", "-0.55 | -0.80 | 0.121 | 0.582", "0.00 | 0.00 | 0.000 | 0.278", "0.25 | 0.36 | 0.028 | 0.167", "0.50 | 0.72 | 0.116 | 0.080", "0.75 | 1.08 | 0.267 | 0.021", "1.00 | 1.44 | 0.483 | 0.000", "1.65 | 2.38 | 1.352 | 0.174", "2.19 | 3.15 | 2.381 | 0.624", "2.73 | 3.94 | (3.663) | 1.412", "3.30 | 4.76 | (4.946) | 2.603"]}, "host_crystal": {"primitive_cell_Å": ["3.0779 0.0000 0.0000", "-1.5390 2.6655 0.0000", "0.0000 0.0000 10.0772"], "supercell_matrix": [[0, 4, 0], [2, -1, -1], [-5, -2, 0]], "nearest_image_Å": 12.3, "means_over_directions_in_r²SCAN": {"optical_permittivity": 6.64, "static_permittivity": 10.0, "mean_longitudinal_optical_phonon_meV": 121}, "masses_of_one_band_and_valley_in_HSE06": {"electron": {"density_of_states": 0.35, "harmonic_mean": 0.34}, "hole": {"density_of_states": 1.6, "harmonic_mean": 0.68}}}, "notes_on_the_results": {"notes_with_values_in_HSE06_unless_they_name_another_method": ["O_C–Si_C(+1) is never the lowest charge (a negative U), by at least 0.16 eV: +2 and 0 are equal at 1.58 eV from the valence band's edge, though their lowest states and its own aren't all on one kind of site.", "This O_C–Si_C(0) lies 0.98 eV above the lowest that was found at that charge, which lies on the quasi-cubic site of C and the quasi-cubic site of C. The level between the two charges' lowest states, which needs a change of site, is at 1.42 eV from the valence band's edge.", "In DD-r²SCAN the level stops moving along the line before it reaches the conduction band. An excited state, which an extended curve may follow, or other motions could still take it there, so this doesn't show that electrons are captured slowly."]}, "run_times": ["HSE06 relaxation and search for lower electronic states in our DFT code, 4 runs (160 atoms): 25 to 35 s each on one H100.", "HSE06 in our DFT code: both charges' relaxations, the points of both curves, and the searches for lower electronic states (160 atoms): 197 s on one H100.", "HSE06 relaxation of the perfect supercell, and band edges in the primitive cell, in our DFT code (160 atoms): 17 s on one H200.", "HSE06 electron–phonon couplings with the band edges in our DFT code (160 atoms): 139 s on one H100.", "DD-r²SCAN in our DFT code: both charges' relaxations, the points of both curves, and the searches for lower electronic states (160 atoms): 303 s on one H100.", "DD-r²SCAN relaxation of the perfect supercell, and band edges in the primitive cell, in our DFT code (160 atoms): 22 s on one H200.", "HISS in our DFT code: both charges' relaxations, the points of both curves, and the searches for lower electronic states (160 atoms): 249 s on one H100.", "HISS relaxation of the perfect supercell, and band edges in the primitive cell, in our DFT code (160 atoms): 24 s on one H200.", "r²SCAN in our DFT code: both charges' relaxations, the points of both curves, and the searches for lower electronic states (160 atoms): 1,365 s on 32 vCPUs (AMD EPYC 9755).", "r²SCAN relaxation of the perfect supercell, and band edges in the primitive cell, in our DFT code (160 atoms): 27 s on 32 vCPUs (AMD EPYC)."]}